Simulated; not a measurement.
{"material": "amorphous Al₀.₈Nb₀.₂O₁.₇ on Si", "family": "amorphous insulators on silicon, germanium and other cubic channels", "design": {"channel": "Si", "host": "Al", "guest": "Nb", "share": 0.2, "nitrogen": 0}, "what": "one cell of amorphous Al₀.₈Nb₀.₂O₁.₇", "formula": "Al35Nb9O75", "method": "Quenched from the melt with the learned potential PET-MAD, which also gave the vibrations, and relaxed with its cell in r²SCAN (our DFT code). The gap with vibrations is from one snapshot, so its difference from the gap at rest is noisy. A gap is at Γ. It passes over one filled level for every 20 anions, and up to as many empty ones that are spread over fewer than ten atoms. Our DFT code is version 0.2.0, and VASP is version 6.6.1, in our patched build r10. PET-MAD gives forces in two ways, as the gradient of its energy and by a quicker direct prediction, which needn't agree with it. This cell was quenched with the gradient, and the glasses in the method's own check against measurements with the direct forces. The optical permittivity is from r²SCAN in VASP.", "check_against_measurements": {"summary": "This method failed its check, against internal photoemission from one group on 12 channels and photoemission from seven groups on silicon. Between channels, a change in the insulator's conduction edge over the channel's valence edge was 0.68 eV off (root mean square), where 0.5 was allowed and predicting no change gives 0.70. A change of insulator was 0.69 eV off for electrons, against 0.64, and 0.87 for holes, against 0.92. Without silica, both were about twice as far off as predicting no change. Against internal photoemission, the conduction edges of insulators other than silica lay 0.5 eV too low on silicon, on average, and 0.5 eV too high on germanium. Barriers for holes were 0.7 eV too high on average, and Al₂O₃'s and HfO₂'s on silicon 0.9 to 2.3 eV too high. Nine of the alloy channels weren't compared, SiGe among them. The channel's gap, which the barrier for electrons subtracts, is unchecked, as are the density, the permittivity and the bonds.", "properties": {}}, "caveats": ["By our own rule, a cell is partly crystallised if its cations' strongest Bragg peak is over half a perfect crystal's. Glassy ones have 0.15 to 0.4 of it, and some lie between.", "The hybrid's gaps of these glasses can miss those of real films by about 2 eV either way. Silica's is 9.9 eV against a measured 8.9 (Afanas'ev and Stesmans, 2000)."], "quench_ps": 14.1, "partly_crystallised": false, "density_g_cm3": 3.363, "optical_permittivity_zz": 3.053, "gap_ev": {"r2scan": 4.416, "hse06": 5.593, "dielectric_dependent_pbe0": 7.145, "dielectric_dependent_pbe0_with_vibrations": 6.777}, "cations": {"Al": {"anions_around": 4.457, "median_bond_angstrom": 1.802}, "Nb": {"anions_around": 5.222, "median_bond_angstrom": 1.907}}, "largest_force_left_ev_angstrom": 0.014, "structure_from_learned_potential": {"lattice_angstrom": [[11.4, 0.0, 0.0], [0.0, 11.4, 0.0], [0.0, 0.0, 11.4]], "sites_fractional": [["O", 0.171, 0.0786, 0.7204], ["Al", 0.3262, 0.7334, 0.7543], ["O", 0.5162, 0.3485, 0.6162], ["O", 0.7252, 0.9728, 0.1226], ["Al", 0.913, 0.9156, 0.5852], ["O", 0.4266, 0.6467, 0.6751], ["Al", 0.6603, 0.0496, 0.8504], ["O", 0.4742, 0.4881, 0.3012], ["O", 0.9287, 0.3133, 0.9128], ["Al", 0.6232, 0.9828, 0.5973], ["O", 0.334, 0.4563, 0.74], ["O", 0.6853, 0.6613, 0.7322], ["O", 0.8575, 0.8113, 0.4802], ["O", 0.3091, 0.7831, 0.4365], ["O", 0.294, 0.8667, 0.6746], ["O", 0.1493, 0.4886, 0.9231], ["O", 0.9725, 0.0394, 0.5084], ["O", 0.5143, 0.0521, 0.2434], ["Al", 0.4316, 0.1934, 0.2564], ["Al", 0.7807, 0.3255, 0.1877], ["O", 0.9235, 0.32, 0.226], ["O", 0.3396, 0.797, 0.1888], ["O", 0.6447, 0.8591, 0.3292], ["O", 0.1025, 0.8734, 0.8559], ["O", 0.1341, 0.3108, 0.8157], ["Al", 0.9978, 0.8572, 0.2003], ["Nb", 0.122, 0.6159, 0.0464], ["O", 0.1344, 0.4557, 0.6018], ["Al", 0.4241, 0.2941, 0.4847], ["Al", 0.0286, 0.9522, 0.9686], ["O", 0.5811, 0.0846, 0.7128], ["Al", 0.4883, 0.2199, 0.7041], ["O", 0.2661, 0.5877, 0.2872], ["Al", 0.8215, 0.0734, 0.2018], ["Al", 0.1027, 0.3675, 0.4842], ["O", 0.7518, 0.6946, 0.0753], ["O", 0.5326, 0.2211, 0.3991], ["Al", 0.09, 0.0081, 0.406], ["O", 0.9525, 0.2052, 0.695], ["Nb", 0.8315, 0.5672, 0.7573], ["O", 0.1324, 0.2493, 0.0549], ["O", 0.7047, 0.3885, 0.4134], ["O", 0.994, 0.5658, 0.7527], ["Al", 0.3346, 0.9015, 0.526], ["O", 0.8767, 0.747, 0.7681], ["Nb", 0.4267, 0.7374, 0.0378], ["O", 0.7431, 0.1889, 0.2752], ["Al", 0.7389, 0.8203, 0.749], ["O", 0.7149, 0.8998, 0.8856], ["Al", 0.8035, 0.6207, 0.2065], ["Al", 0.4321, 0.4899, 0.6215], ["O", 0.4912, 0.2697, 0.1314], ["O", 0.2804, 0.6418, 0.0343], ["O", 0.2233, 0.0085, 0.4958], ["O", 0.3033, 0.1225, 0.1864], ["Al", 0.7928, 0.8603, 0.3435], ["Al", 0.0732, 0.3613, 0.9683], ["O", 0.9519, 0.3468, 0.481], ["O", 0.7369, 0.48, 0.1556], ["O", 0.1028, 0.8778, 0.3253], ["O", 0.7051, 0.6334, 0.3305], ["O", 0.7881, 0.2277, 0.5369], ["Al", 0.2287, 0.1346, 0.5865], ["Nb", 0.1773, 0.4793, 0.7541], ["O", 0.6718, 0.0455, 0.4616], ["O", 0.7386, 0.2507, 0.0556], ["O", 0.1143, 0.9684, 0.0987], ["Nb", 0.606, 0.5191, 0.3826], ["O", 0.8922, 0.9666, 0.2866], ["O", 0.0268, 0.6852, 0.9432], ["Al", 0.8704, 0.1822, 0.98], ["Al", 0.6774, 0.551, 0.0206], ["Al", 0.6867, 0.1994, 0.421], ["O", 0.5786, 0.0861, 0.9782], ["O", 0.5363, 0.6221, 0.038], ["O", 0.8802, 0.7527, 0.2658], ["O", 0.7818, 0.9488, 0.6615], ["O", 0.9225, 0.8709, 0.0503], ["O", 0.5631, 0.5729, 0.5347], ["Al", 0.1546, 0.9243, 0.7203], ["Al", 0.3092, 0.4474, 0.3426], ["O", 0.3542, 0.4419, 0.4954], ["Al", 0.0189, 0.4295, 0.2506], ["Nb", 0.5698, 0.2728, 0.991], ["O", 0.927, 0.1166, 0.1037], ["O", 0.7676, 0.1642, 0.8515], ["O", 0.1438, 0.4123, 0.344], ["Nb", 0.2338, 0.7445, 0.297], ["O", 0.0878, 0.1265, 0.3083], ["O", 0.0538, 0.4695, 0.1052], ["O", 0.9958, 0.0867, 0.8969], ["O", 0.0399, 0.8524, 0.6473], ["O", 0.189, 0.6629, 0.7593], ["O", 0.093, 0.7254, 0.1749], ["O", 0.5989, 0.8392, 0.6556], ["O", 0.3693, 0.1907, 0.599], ["Al", 0.5727, 0.0001, 0.1082], ["Al", 0.8463, 0.2782, 0.7779], ["Al", 0.7688, 0.8469, 0.0326], ["Al", 0.0692, 0.1738, 0.7916], ["O", 0.8427, 0.5539, 0.5435], ["O", 0.0713, 0.6606, 0.4518], ["O", 0.3957, 0.7767, 0.8822], ["O", 0.6072, 0.4238, 0.9585], ["O", 0.3416, 0.2907, 0.3434], ["O", 0.7936, 0.5413, 0.9074], ["O", 0.1204, 0.2217, 0.5301], ["Al", 0.948, 0.1948, 0.5395], ["Al", 0.0366, 0.7301, 0.7895], ["O", 0.4809, 0.2521, 0.8518], ["O", 0.9222, 0.5468, 0.295], ["Al", 0.5681, 0.691, 0.6388], ["Nb", 0.1465, 0.1236, 0.1572], ["Al", 0.8137, 0.3911, 0.534], ["Al", 0.5613, 0.976, 0.3714], ["O", 0.4748, 0.9583, 0.5007], ["Nb", 0.9216, 0.6524, 0.4304], ["O", 0.5258, 0.8641, 0.0654], ["O", 0.798, 0.4007, 0.6978]]}, "structure_after_r2scan": {"lattice_angstrom": [[11.287, 0.169, -0.147], [0.169, 11.42, 0.041], [-0.147, 0.041, 11.423]], "sites_fractional": [["O", 0.1735, 0.0786, 0.7211], ["Al", 0.3252, 0.7298, 0.7534], ["O", 0.5182, 0.3455, 0.616], ["O", 0.7289, 0.9714, 0.1226], ["Al", 0.91, 0.9163, 0.5856], ["O", 0.4269, 0.6443, 0.676], ["Al", 0.6619, 0.0503, 0.8505], ["O", 0.4696, 0.4915, 0.2986], ["O", 0.9278, 0.3128, 0.9122], ["Al", 0.6219, 0.9821, 0.5959], ["O", 0.339, 0.4556, 0.7425], ["O", 0.6831, 0.6622, 0.7431], ["O", 0.8534, 0.8125, 0.4815], ["O", 0.3139, 0.7818, 0.4335], ["O", 0.2943, 0.8634, 0.6723], ["O", 0.157, 0.4863, 0.9285], ["O", 0.9682, 0.0391, 0.5092], ["O", 0.5175, 0.0568, 0.2396], ["Al", 0.4329, 0.1997, 0.2539], ["Al", 0.7828, 0.326, 0.1882], ["O", 0.9281, 0.3206, 0.226], ["O", 0.346, 0.799, 0.1879], ["O", 0.6385, 0.8587, 0.3254], ["O", 0.1075, 0.8725, 0.8561], ["O", 0.1349, 0.3107, 0.8188], ["Al", 0.9901, 0.8489, 0.2075], ["Nb", 0.1237, 0.6168, 0.0441], ["O", 0.14, 0.4454, 0.6048], ["Al", 0.4237, 0.2957, 0.4831], ["Al", 0.0372, 0.9506, 0.9709], ["O", 0.5798, 0.0829, 0.7119], ["Al", 0.4873, 0.2196, 0.7031], ["O", 0.2585, 0.5892, 0.283], ["Al", 0.8237, 0.0738, 0.2007], ["Al", 0.0972, 0.3666, 0.485], ["O", 0.7581, 0.6948, 0.0708], ["O", 0.5322, 0.2193, 0.399], ["Al", 0.0837, 0.0055, 0.4055], ["O", 0.9525, 0.2046, 0.6972], ["Nb", 0.8334, 0.5642, 0.7563], ["O", 0.1299, 0.2522, 0.0575], ["O", 0.6988, 0.3912, 0.4104], ["O", 0.9973, 0.5572, 0.7527], ["Al", 0.3349, 0.8988, 0.525], ["O", 0.8786, 0.7418, 0.7578], ["Nb", 0.4298, 0.7406, 0.0349], ["O", 0.7475, 0.1898, 0.2764], ["Al", 0.7386, 0.8188, 0.7484], ["O", 0.7194, 0.8994, 0.8848], ["Al", 0.8003, 0.6204, 0.2064], ["Al", 0.4336, 0.4886, 0.6234], ["O", 0.4934, 0.2733, 0.1287], ["O", 0.2811, 0.6494, 0.0328], ["O", 0.2197, 0.0063, 0.4969], ["O", 0.3039, 0.1286, 0.1917], ["Al", 0.7875, 0.8636, 0.344], ["Al", 0.0722, 0.3651, 0.9693], ["O", 0.9454, 0.3505, 0.4865], ["O", 0.7406, 0.4802, 0.152], ["O", 0.1021, 0.8738, 0.3261], ["O", 0.6977, 0.6334, 0.3238], ["O", 0.7848, 0.2273, 0.5369], ["Al", 0.2279, 0.1324, 0.5858], ["Nb", 0.1796, 0.4747, 0.757], ["O", 0.6734, 0.0404, 0.4599], ["O", 0.7421, 0.2491, 0.0573], ["O", 0.1338, 0.9735, 0.0911], ["Nb", 0.5999, 0.5248, 0.3831], ["O", 0.8915, 0.9647, 0.2903], ["O", 0.0268, 0.6867, 0.9378], ["Al", 0.8755, 0.1824, 0.9816], ["Al", 0.6825, 0.5487, 0.0149], ["Al", 0.6872, 0.1945, 0.4191], ["O", 0.5811, 0.0872, 0.9769], ["O", 0.5416, 0.6239, 0.0351], ["O", 0.8743, 0.7524, 0.269], ["O", 0.7801, 0.9486, 0.6634], ["O", 0.9293, 0.8736, 0.0539], ["O", 0.564, 0.5732, 0.5379], ["Al", 0.1564, 0.9252, 0.7214], ["Al", 0.3049, 0.4516, 0.3438], ["O", 0.3565, 0.4459, 0.4947], ["Al", 0.0178, 0.4331, 0.2484], ["Nb", 0.5709, 0.2741, 0.9893], ["O", 0.9323, 0.1138, 0.1069], ["O", 0.7669, 0.1648, 0.8529], ["O", 0.1399, 0.416, 0.3484], ["Nb", 0.2387, 0.7487, 0.2906], ["O", 0.0861, 0.1214, 0.3077], ["O", 0.0495, 0.4751, 0.1041], ["O", 0.9993, 0.0867, 0.8995], ["O", 0.0403, 0.8532, 0.6497], ["O", 0.1892, 0.6602, 0.7585], ["O", 0.0918, 0.7264, 0.1731], ["O", 0.5995, 0.8371, 0.6502], ["O", 0.367, 0.1931, 0.5965], ["Al", 0.5739, 0.0012, 0.1068], ["Al", 0.8435, 0.2766, 0.7782], ["Al", 0.7741, 0.847, 0.032], ["Al", 0.0721, 0.1737, 0.7958], ["O", 0.8294, 0.5549, 0.5476], ["O", 0.0603, 0.6521, 0.4751], ["O", 0.3964, 0.7773, 0.8791], ["O", 0.6092, 0.4237, 0.9549], ["O", 0.3416, 0.2975, 0.3402], ["O", 0.8002, 0.5366, 0.9066], ["O", 0.115, 0.2191, 0.5279], ["Al", 0.947, 0.1957, 0.5418], ["Al", 0.04, 0.7314, 0.7847], ["O", 0.4805, 0.253, 0.8496], ["O", 0.9204, 0.5477, 0.2991], ["Al", 0.5677, 0.6894, 0.6421], ["Nb", 0.146, 0.124, 0.1578], ["Al", 0.8045, 0.3915, 0.5356], ["Al", 0.5569, 0.9775, 0.3694], ["O", 0.4722, 0.9617, 0.4982], ["Nb", 0.9131, 0.6494, 0.4368], ["O", 0.5263, 0.8672, 0.0625], ["O", 0.7919, 0.3999, 0.698]]}, "run_times": ["r²SCAN and HSE06 on the channel's crystal in our DFT code (8 atoms): 26 s on 16 vCPUs (Intel Xeon).", "melt and quench of the insulator on the channel with PET-MAD, 10 runs (239 atoms): 558 to 2,643 s each on 16 vCPUs (AMD EPYC, Intel Xeon).", "r²SCAN relaxation of the stack in our DFT code, 10 runs (239 atoms): 148 to 268 s each on 16 vCPUs (Intel Xeon).", "melt, quench and vibrations of the glass with PET-MAD, on its energy's gradient, 6 runs (119 atoms): 3,544 to 3,651 s each on 4 vCPUs (AMD EPYC).", "r²SCAN relaxation of the glass in our DFT code, 6 runs (119 atoms): 102 to 471 s each on 16 vCPUs (AMD EPYC, Intel Xeon).", "levels of the glass in our DFT code, once with HSE06 and twice with dielectric-dependent PBE0, 6 runs (119 atoms): 171 to 263 s each on 16 vCPUs (AMD EPYC)."]}